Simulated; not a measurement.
{"formula": "YPt", "space_group": "Pnma", "property": "relaxed structure and ground state", "method": {"name": "BEEF-vdW", "program": "VASP 6.6.1", "in_general": "The crystal is relaxed with density functional theory in VASP, a plane-wave PAW code, using BEEF-vdW, a nonlocal van der Waals functional that was trained on molecules, solids and surfaces, with spin. DFT starts from a learned potential's guess (PET-MAD or PET-OMat) where that lies near the starting structure, and from the starting structure too where the guess goes far. A few collinear magnetic orders are tried wherever a moment survives, and the relaxation keeps the starting symmetry unless such an order lowers it. All this is at 0 K, for perfectly ordered crystals, without zero-point energy, spin–orbit coupling or a Hubbard U. VASP gives the energies, forces and stresses, and our own optimiser moves the atoms and the cell, with the stress corrected for the finite cutoff."}, "structure": {"cell": {"a": 7.062, "b": 4.571, "c": 5.609}, "sites": [["Y", "4c", 0.1832, 0.25, 0.1438], ["Pt", "4c", 0.0438, 0.25, 0.6575]], "relaxed_in": "BEEF-vdW", "starting_structure": "a calculated one from the Materials Project", "before_relaxation": {"space_group": "Pnma", "cell": {"a": 7.046, "b": 4.514, "c": 5.552}, "sites": [["Y", "4c", 0.182, 0.25, 0.1396], ["Pt", "4c", 0.0428, 0.25, 0.6529]]}}, "values": {"volume_Å3_per_atom": 22.63, "density_g_per_cm3": 10.42, "formation_energy_eV_per_atom": -1.266, "band_gap_eV": 0.0, "magnetic_order": "none"}, "notes_on_the_results": {"notes": ["Relaxed YPt: space group Pnma, 8 atoms in the primitive cell, 22.63 Å³ per atom, 10.42 g/cm³", "Neighbours: Y has 7 Pt at 2.90 to 3.06 Å. Pt has 7 Y at 2.90 to 3.06 Å and 2 Pt at 2.95 Å. The shortest Y–Y distance is 3.73 Å.", "Formation energy: −1.266 eV per atom, from hcp Y (space group P6_3/mmc) and fcc Pt (space group Fm-3m, ferromagnetic in BEEF-vdW, unlike the real metal).", "Magnetism: no moments. No lower state came from starting with parallel spins.", "Band gap (BEEF-vdW): none, so it is a metal. The density of states at the Fermi level, averaged over about 0.1 eV, is 0.61 per eV per atom."]}, "run_times": {"this_calculation": ["VASP, BEEF-vdW single point, 4 runs (8 atoms): from 57 s (24 k-points, spin-polarised, light settings) to 2.5 min (240 k-points) on 16 vCPUs, summing to 8.2 min.", "The learned potential PET-OMat, finite-difference Hessian to precondition DFT's relaxation, 2 runs (8 atoms): 8 to 10 s each on 4 vCPUs (AMD EPYC).", "VASP, BEEF-vdW relaxation, 2 runs (8 atoms): 7.6 min (120 k-points, 6 steps) and 9.1 min (240 k-points, 4 steps) on 16 vCPUs.", "VASP, BEEF-vdW single point with band energies (8 atoms, 240 k-points, bands at 150 k-points): 5.0 min on 16 vCPUs (AMD EPYC).", "Together these used 8.0 vCPU-hours."]}}